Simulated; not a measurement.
{"formula": "Zr2NiGa3", "space_group": "Cm", "property": "electric field gradients and quadrupole couplings", "method": {"name": "r²SCAN", "program": "our DFT code", "known_error": "In our tests on 74 crystals, 83 quadrupole couplings of various elements lay typically 10% from the measured ones, and within 25% four times in five, though small ones can be far off."}, "notes": ["The gradients are for atoms at rest. Vzz is the tensor's principal value of largest size. A coupling is the size of eQVzz/h, for the isotope's tabulated quadrupole moment Q (Stone, IAEA, INDC(NDS)-0833, 2021). A site's number counts its element's sites in the structure's order.", "The gradient at Ni is less sure than the known error says. In our repeats of gradients over 0.3 × 10²¹ V/m² that passed our other checks, our DFT code's and VASP's sizes differed by over a quarter at 17 of 48 sites of Ni and 12 of 44 of Ir, against 4% of all others."], "caution": "Some of these results are doubtful; see the notes after them.", "structure": {"cell": {"a": 9.796, "b": 4.132, "c": 6.56, "beta": 131.51}, "sites": [["Zr", "2a", 0, 0, 0], ["Zr", "2a", 0.0811, 0, 0.5786], ["Ni", "2a", 0.3699, 0, 0.5546], ["Ga", "2a", 0.3758, 0, 0.1747], ["Ga", "2a", 0.6835, 0, 0.9547], ["Ga", "2a", 0.7154, 0, 0.4199]], "relaxed_in": "r²SCAN", "starting_structure": "a calculated one from the Materials Project"}, "values": {"sites": {"Zr1": {"Vzz_1e21_V_per_m2": -6.29, "asymmetry": 0.54, "isotope": "91Zr", "quadrupole_coupling_size_MHz": 26.8, "highest_NQR_line_MHz": 7.64}, "Zr2": {"Vzz_1e21_V_per_m2": -6.84, "asymmetry": 0.41, "isotope": "91Zr", "quadrupole_coupling_size_MHz": 29.1, "highest_NQR_line_MHz": 8.46}, "Ni": {"Vzz_1e21_V_per_m2": -1.83, "asymmetry": 0.38, "isotope": "61Ni", "quadrupole_coupling_size_MHz": 7.15, "highest_NQR_line_MHz": 3.66}, "Ga1": {"Vzz_1e21_V_per_m2": -3.42, "asymmetry": 0.27, "Vzz_axis": "at 69° to its shortest bond (to Ga)", "isotope": "69Ga", "quadrupole_coupling_size_MHz": 14.2, "highest_NQR_line_MHz": 7.16}, "Ga2": {"Vzz_1e21_V_per_m2": -4.03, "asymmetry": 0.97, "Vzz_axis": "at 36° to its shortest bond (to Ni)", "isotope": "69Ga", "quadrupole_coupling_size_MHz": 16.7, "highest_NQR_line_MHz": 9.55}, "Ga3": {"Vzz_1e21_V_per_m2": 8.77, "asymmetry": 0.93, "Vzz_axis": "at 77° to its shortest bond (to Ni)", "isotope": "69Ga", "quadrupole_coupling_size_MHz": 36.3, "highest_NQR_line_MHz": 20.6}}}, "ground_state": {"method": "r²SCAN", "program": "our DFT code", "energy_above_hull_meV_per_atom": 20, "magnetic_order": "none"}, "notes_on_the_results": {"notes": ["By Löwdin's projections, Ga1's p orbital along the axis of Vzz holds 0.91 electrons, and the two across it 0.79 each on average; Ga2's p orbital along the axis of Vzz holds 0.89 electrons, and the two across it 0.78 each on average; Ga3's p orbital along the axis of Vzz holds 0.72 electrons, and the two across it 0.91 each on average. These counts move charge from anions to cations, so they compare only between sites with like neighbours, and to about 0.03 electron. In our tests an imbalance of under 0.2 electron followed the gradient poorly.", "At Zr1, Zr2 and Ni, a coarser mesh of k-points may change the gradient by up to a quarter, or by 0.04 × 10²¹ V/m² where it is small.", "Where the asymmetry is near 1, Vzz's sign and axis say little."]}, "run_times": {"this_property": ["Our DFT code, r²SCAN single point with electric field gradients, 2 runs (6 atoms): 29 s (2,048 k-points) and 57 s (4,400 k-points) on 16 vCPUs (AMD EPYC).", "Our DFT code, r²SCAN single point (6 atoms, 1,008 k-points): 80 s on 4 vCPUs (AMD EPYC).", "Together these used 28 vCPU-minutes."]}}